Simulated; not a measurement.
{"formula": "HfZrRhIr", "space_group": "F-43m", "property": "orbital make-up of the electronic states", "method": {"name": "r²SCAN, with Löwdin's projections of the states", "program": "our DFT code", "known_error": "In our tests on 61 crystals, our DFT code and VASP agreed within 0.05 eV on a centre and 1 point on a share nine times in ten, but another choice of orbitals often changes a share by 10 to 60% of itself, and typically moves a centre by 0.1 eV, or by 0.3 for an early metal's d and 0.7 for a metal's p."}, "notes": ["Our DFT code projects the states on free atoms' orbitals, made orthogonal by Löwdin's method, and our own script averages over energy, so counts and shares are approximate.", "A shell's centre is the mean energy of the middle 80% of its filled states, over all its element's atoms, and its marks are the means around their 10% and 90% points. Its count includes its share of the bonds, so a formally empty shell has one too.", "Energies are from the Fermi level, and states are counted down to −12 eV, or −17 for Hf 5d and Zr 4d. A shell may have gaps between its marks, so its centre is a mean and needn't be a level. Weight in a distant band can pull a mark far out, and the centre too.", "Densities of states are of both spins, and are converged to about 5%, except beside narrow peaks and in dips. Those at the Fermi level are averaged over about 0.1 eV, so beside a steep edge they take in its tail.", "The rest of the states lies in shells that aren't named, such as most elements' outer s, or in no orbital, as between the atoms. Most metals' empty p shells aren't projected on, so their neighbours' counts and shares take in part of that weight.", "These states are calculated without spin–orbit coupling, which would split Hf 5d and Ir 5d."], "values": {"filled_shells": {"Hf 5d": {"electrons_per_atom": 2.9, "centre_eV": -3.46, "lower_mark_eV": -5.3, "upper_mark_eV": -0.8}, "Zr 4d": {"electrons_per_atom": 2.9, "centre_eV": -3.4, "lower_mark_eV": -5.4, "upper_mark_eV": -0.6}, "Rh 4d": {"electrons_per_atom": 8.4, "centre_eV": -3.2, "lower_mark_eV": -4.9, "upper_mark_eV": -1.3}, "Ir 5d": {"electrons_per_atom": 7.9, "centre_eV": -3.73, "lower_mark_eV": -5.0, "upper_mark_eV": -2.0}}, "states_at_the_fermi_level_per_eV_per_atom": 0.85, "mean_states_per_eV_per_atom_in_ranges_from_the_fermi_level": {"−1.5 to 0 eV": 0.44, "−0.3 to 0 eV": 0.78, "0 to 0.3 eV": 0.88, "0 to 1.5 eV": 1.12}, "shares_at_the_fermi_level_percent": {"Zr 4d": 25, "Rh 4d": 23, "Hf 5d": 20, "Ir 5d": 17, "the rest": 15}, "states_at_the_fermi_level_per_eV_per_atom_of_its_element": {"Hf 5d": 0.67, "Zr 4d": 0.83, "Rh 4d": 0.79, "Ir 5d": 0.59}}, "structure": {"cell": {"a": 6.546}, "sites": [["Hf", "4a", 0, 0, 0], ["Zr", "4b", 0.5, 0.5, 0.5], ["Rh", "4c", 0.25, 0.25, 0.25], ["Ir", "4d", 0.75, 0.75, 0.75]], "relaxed_in": "r²SCAN", "starting_structure": "a calculated one from the Alexandria database"}, "ground_state": {"method": "r²SCAN", "program": "our DFT code", "energy_above_hull_meV_per_atom": 92, "magnetic_order": "none"}, "notes_on_the_results": {"notes": ["Within 1.5 eV of the Fermi level the density of states, per eV and atom and averaged over about 0.1 eV, is highest (1.45) at the upper end of that range. Within 1.5 eV of the Fermi level it is lowest (0.20) at −1.05 eV."]}, "run_times": {"this_property": ["Our DFT code, r²SCAN single point with density of states (4 atoms, 9×9×9 k-mesh, 17×17×17 k-mesh for the density of states): 16 s on 4 vCPUs (AMD EPYC)."]}}